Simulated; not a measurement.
{"formula": "Ba2YAlS5", "space_group": "Cmc2_1", "property": "orbital make-up of the electronic states", "method": {"name": "r²SCAN+rVV10, with Löwdin's projections of the states", "program": "our DFT code", "known_error": "In our tests on 61 crystals, our DFT code and VASP agreed within 0.05 eV on a centre and 1 point on a share nine times in ten, but another choice of orbitals often changes a share by 10 to 60% of itself, and typically moves a centre by 0.1 eV, or by 0.3 for an early metal's d and 0.7 for a metal's p."}, "notes": ["Our DFT code projects the states on free atoms' orbitals, made orthogonal by Löwdin's method, and our own script averages over energy, so counts and shares are approximate.", "A shell's centre is the mean energy of the middle 80% of its filled states, over all its element's atoms, and its marks are the means around their 10% and 90% points. Its count includes its share of the bonds, so a formally empty shell has one too.", "Energies are from the valence-band top, and states are counted down to −17 eV. A shell may have gaps between its marks, so its centre is a mean and needn't be a level. Weight in a distant band can pull a mark far out, and the centre too.", "The shares of the highest filled and the lowest empty state are means over any states that are degenerate with them. Those within 0.3 eV can differ, since a flatter band nearby can outweigh that state.", "The rest of the states lies in shells that aren't named, such as most elements' outer s, or in no orbital, as between the atoms. Most metals' empty p shells aren't projected on, so their neighbours' counts and shares take in part of that weight.", "The empty d shell of Ba is projected on for the shares, and not for the counts.", "The d shells of Ba and Y are wide enough to take in part of the neighbours' states, so their weight in the filled states can be too high.", "These states are calculated without spin–orbit coupling, which would split Ba 5p.", "The remaining notes are on the crystal's structure and ground state.", "The gap in r²SCAN+rVV10 is typically 20 to 30% too narrow, by our tests."], "values": {"filled_shells": {"Ba 5p": {"electrons_per_atom": 6.0, "centre_eV": -11.52, "lower_mark_eV": -12.4, "upper_mark_eV": -10.3}, "Y 4d": {"electrons_per_atom": 1.8, "centre_eV": null, "lower_mark_eV": null, "upper_mark_eV": -0.8}, "Al 3p": {"electrons_per_atom": 1.6, "centre_eV": null, "lower_mark_eV": null, "upper_mark_eV": -2.1}, "S 3p": {"electrons_per_atom": 5.0, "centre_eV": -1.48, "lower_mark_eV": -3.3, "upper_mark_eV": -0.4}}, "shares_within_0.3_eV_of_the_valence_band_top_percent": {"S 3p": 91, "Ba 5d": 4, "Y 4d": 2, "the rest": 3}, "shares_within_0.3_eV_of_the_conduction_band_bottom_percent": {"Ba 5d": 44, "Y 4d": 38, "S 3p": 5, "Al 3p": 3, "the rest": 9}, "shares_of_the_highest_filled_state_percent": {"S 3p": 94, "Y 4d": 2, "Ba 5d": 2, "the rest": 2}, "shares_of_the_lowest_empty_state_percent": {"Ba 5d": 51, "Y 4d": 36, "S 3p": 3, "Al 3p": 2, "the rest": 8}}, "structure": {"cell": {"a": 4.031, "b": 17.928, "c": 12.94}, "sites": [["Ba", "4a", 0, 0.1174, 0], ["Ba", "4a", 0, 0.1299, 0.3568], ["Y", "4a", 0, 0.2037, 0.6562], ["Al", "4a", 0, 0.4431, 0.258], ["S", "4a", 0, 0.042, 0.6654], ["S", "4a", 0, 0.2963, 0.0182], ["S", "4a", 0, 0.3196, 0.3042], ["S", "4a", 0, 0.349, 0.6761], ["S", "4a", 0, 0.498, 0.9069]], "relaxed_in": "r²SCAN+rVV10", "starting_structure": "a calculated one from the Alexandria database"}, "ground_state": {"method": "r²SCAN+rVV10", "program": "our DFT code", "energy_above_hull_meV_per_atom": 24, "magnetic_order": "none"}, "notes_on_the_results": {"notes": ["Part of Y 4d lies far down, among the s bands, which pull its lower mark down to −11.3 eV, and can pull its centre too, which comes out at −2.85 eV, so neither is given as a value.", "Part of Al 3p lies far down, among the s bands, which pull its lower mark down to −12.3 eV, and can pull its centre too, which comes out at −6.10 eV, so neither is given as a value.", "The highest energy at which Ba 5p holds most of the states is −11.16 eV, with no empty range between that and the next filled states."]}, "run_times": {"this_property": ["Our DFT code, r²SCAN+rVV10 single point with density of states, 2 runs (18 atoms, 147 k-points, 980-point k-mesh for the density of states): 94 s to 2.0 min each on 16 vCPUs (AMD EPYC).", "Of these, the runs added for the analysis of the shells (methods run: r²SCAN+rVV10) used 25 vCPU-minutes.", "Of these, the runs added for the analysis of the band edges (methods run: r²SCAN+rVV10) used 32 vCPU-minutes.", "A calculation may also rest on runs that weren't added for it."]}}